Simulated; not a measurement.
{"formula": "K2Cu2HfTe4", "space_group": "C222", "property": "Bader charges", "method": {"name": "r²SCAN+rVV10, with Bader's analysis of the density", "program": "our DFT code", "known_error": "In our tests on over 100 crystals, our DFT code's and VASP's mean charges of an element differed by 0.01 e in the median, and by about 0.3 e at most, in perchlorates, where our DFT code's match a calculation with all the electrons."}, "notes": ["A Bader charge is not an oxidation state: in a salt it's usually smaller, and in an alloy it also counts how the atoms share the space.", "Our own script averages the atoms' charges, and gives any maximum of the density on a bond between two like atoms of a non-metal or metalloid to those atoms.", "The values leave out spin–orbit coupling.", "The remaining notes are on the crystal's structure and ground state.", "r²SCAN+rVV10 puts Cu's and Ag's filled d levels too high, so such a compound's gap is typically 0.6 to 1.1 eV too narrow, and can close."], "caution": "The crystal's structure or ground state is in some doubt; see the notes after the results.", "structure": {"cell": {"a": 6.094, "b": 14.404, "c": 6.093}, "sites": [["K", "4k", 0.25, 0.25, 0.2444], ["Cu", "2a", 0, 0, 0], ["Cu", "2c", 0.5, 0, 0.5], ["Hf", "2b", 0, 0.5, 0], ["Te", "8l", 0.241, 0.1064, 0.7408]], "relaxed_in": "r²SCAN+rVV10", "starting_structure": "a calculated one, made by putting other elements into a structure from the Materials Project or the Crystallography Open Database and relaxing it with the learned potential PET-OMat"}, "values": {"mean_charges_e": {"K": 0.81, "Cu": 0.12, "Hf": 1.68, "Te": -0.89}, "mean_basin_volumes_Å3": {"K": 22.5, "Cu": 16.9, "Hf": 16.2, "Te": 43.1}}, "ground_state": {"method": "r²SCAN+rVV10", "program": "our DFT code", "energy_above_hull_meV_per_atom": 6, "magnetic_order": "none"}, "notes_on_the_results": {"notes": ["The remaining notes are on the crystal's structure and ground state.", "The crystal lies 6 meV per atom above another structure of this formula, one from Alexandria in space group C2/m."]}, "run_times": {"this_property": ["Our DFT code, r²SCAN+rVV10 single point with Bader charges (9 atoms, 144 k-points): 82 s on 4 vCPUs (Intel Xeon)."]}}